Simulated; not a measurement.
{"formula": "Ca3Pd2Ge3", "space_group": "Cmcm", "property": "optical response and colour of a metal", "method": {"name": "r²SCAN", "program": "dft", "known_error": "In our tests on 21 metals, its reflectance near 633 nm missed the measured one by 4 percentage points in the median, but by 19 to 28 in copper, TiN and AuAl₂, and in an earlier test by 38 in VN."}, "notes": ["The spectrum is that of independent particles, without local fields or spin–orbit coupling. The free electrons' damping isn't calculated, but taken as 0.1 eV. The transitions between bands are smeared by 0.1 eV, and their lifetimes, which would smooth peaks and dips, are left out.", "A reflectance is a flat surface's at normal incidence, and the colour is that of its mirror reflection in daylight. They and ε are means over polarisations. The film is free-standing and has that mean ε, and the sunlight is AM1.5G. The sphere is far smaller than the wavelength, and a value for a range is a mean over photon energy. The dip is the lowest clear local minimum from 390 to 750 nm, and its place is only rough.", "The lowest plasmon is taken as the first energy at which ε₁ rises through zero with an ε₂ under 2, or under 5 if that zero is sharp. The strongest peak of energy loss can lie far higher. Over 8 eV ε₁ often grazes zero, so the plasmon can be many eV wide, and another zero could have counted. Its energy hasn't been tested against measurement."], "structure": {"cell": {"a": 4.391, "b": 10.611, "c": 14.514}, "sites": [["Ca", "4c", 0, 0.1317, 0.25], ["Ca", "8f", 0, 0.4127, 0.1125], ["Pd", "8f", 0, 0.2947, 0.5938], ["Ge", "4c", 0, 0.8311, 0.25], ["Ge", "8f", 0, 0.1156, 0.0361]], "relaxed_in": "r²SCAN", "starting_structure": "a calculated one from the Alexandria database"}, "values": {"unscreened_plasma_energy_of_free_electrons_eV": 3.36, "least_unscreened_plasma_energy_over_polarisations_eV": 2.56, "polarisation_of_plasmon_and_onset": "along a", "lowest_plasmon_eV": 13.74, "interband_onset_eV": null, "reflectance_percent": {"450 nm": 48, "550 nm": 42, "633 nm": 44, "650 nm": 43}, "permittivity_at_633_nm": {"ε1": 2.8, "ε2": 14}, "dip_in_reflectance": {"wavelength_nm": 700, "reflectance_percent": 40}, "interband_ε2": {"0.5 eV": 42, "0.75 eV": 30, "1 eV": 30, "1.25 eV": 17, "1.5 eV": 11, "2 eV": 14, "3 eV": 9.0, "5 eV": 5.9}, "colour_CIELAB": {"L*": 72, "a*": 2, "b*": -4, "C*": 5}, "sunlight_absorbed_by_an_opaque_piece_percent": 47, "daylight_through_a_10_nm_film_percent": 34, "width_of_hyperbolic_range_eV": 0.0, "absorption_of_a_small_sphere_in_water_um2_per_um3": {"400 to 700 nm": 21, "700 to 1350 nm": 9.4}, "mean_interband_ε2_from_800_to_2500_nm": 25}, "ground_state": {"method": "r²SCAN", "program": "dft", "energy_above_hull_meV_per_atom": 32, "magnetic_order": "none"}, "notes_on_the_results": {"notes": ["The free electrons' plasma energy is 3.36 eV (4.4 along a, 2.8 along b and 2.6 along c). The plasmon is given for light polarised along a, where the crystal conducts best. That polarisation's ε₁ first rises through zero at 1.73 eV, but with an ε₂ of 8.6 that is too damped to count as a plasmon. The lowest zero that is sharp, or has little loss, is the plasmon at 13.74 eV.", "Up to 8 eV, the mean ε₂ of the transitions between bands has a local peak of 14 at 2.5 eV. For light polarised along a, the ε₂ of the transitions between bands is already over 1 at 0.3 eV, the lowest energy that is looked at, so no onset is given. A clear window, in which it stays under 1 just above the plasmon, is looked for only where the plasmon lies under 5 eV.", "At 633 nm, depending on the polarisation, it reflects 43% along a, 42% along b and 48% along c, a contrast of 6 points.", "Between 0.5 and 5 eV, a small sphere of it in water absorbs with its most prominent peak at 1.67 eV, where its cross-section for each volume is 16 μm² per μm³ and ε is −1.8 + 8.3i for the polarisation that absorbs most. By 5 eV that cross-section has risen further, to 65. The sphere's plasmon needs ε₁ near −3.5 and a small ε₂.", "From 4.33 eV to 5.54 eV, ε₁ is negative for one polarisation and positive for another, and that is the widest of several such stretches. But to count as hyperbolic it has to be larger in size than ε₂ in both, and no such range is 0.05 eV wide. Within that stretch it comes nearest at 4.71 eV, where ε is −0.15 + 6.9i along a, −0.80 + 6.1i along b and 0.75 + 5.8i along c."]}, "run_times": {"this_property": ["r²SCAN single point with independent-particle optics (16 atoms, 160 k-points, 40-point k-mesh for the optics, 257 bands, k·p interpolation between the k-points): 3.9 min on 4 vCPUs (Intel Xeon)."]}}